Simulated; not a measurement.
{"material": "amorphous Ta₅₅Ge₂₅Si₁₄Nb₆ oxide", "family": "optical oxide films and glasses", "design": {"base": "Ta", "second": "Ge", "second_percent": 25, "third": "Si", "third_percent": 14, "fourth": "Nb", "fourth_percent": 6}, "nominal_atomic_percent": {"Ge": 7.56, "Nb": 1.82, "O": 69.74, "Si": 4.24, "Ta": 16.64}, "method": "One cell of this glass, which learned potentials quenched from the melt and DFT then relaxed. One cell's values scatter about the glass's. Springs kept the hot anions from pairing. So fast a quench leaves more disorder than a real glass has, and the composition may really crystallise or unmix. VASP then calculated the cells in r²SCAN+rVV10 at one k-point, without spin. A cell counts as relaxed if no force is over 0.15 eV/Å. A learned potential proposes how the ions follow a strain or a field, and directions in which it slides are pinned. That can leave one cell's modulus a fifth too high. The moduli are Voigt's averages, an upper bound. Neighbours are counted within 1.32 times the cation's usual distance to its three nearest anions, and their means are over the cations. The mean bond length averages each kind of bond's median. The formation energy is from the elements' crystals and molecules, whose runs had their own cutoff and k-meshes, with no correction. The electrons' responses are plain r²SCAN's. The spectrum is of independent electrons on a finer mesh, with the empty bands raised by HSE06's shift. Tauc's line is fitted where α is 30,000 to 200,000 per cm, and no gap is given where it ends well below the cells' lowest transitions. The index is at 633 nm, from ε∞ in a finite field, with that spectrum's dispersion.", "check_against_measurements": {"summary": "Against measurements on dense films and bulk glasses of oxides and oxynitrides, this method's mean error, and its root-mean-square error in a change, were: density 1% low and 5% (45 cases); Young's modulus 18% low and 21% (29 cases); index 1% high and 3% (34 cases); dielectric constant κ 3% low and 37% (76 cases); Tauc gap 13% low and 23% (31 cases, and 1 with no value). Over amorphous materials of all sorts, they were 1% high and 2% for 50 bond lengths, and 1% high and 13% for 53 coordination numbers. No formation energy or thermal conductivity was compared.", "properties": {"density": {"bar": "met", "least_change_taken_as_resolved": "12%"}, "Young's modulus": {"bar": "missed, with an error in a change of 21% (23% among films), against a bar of 11% and 64% for predicting no change", "least_change_taken_as_resolved": "26%"}, "refractive index": {"bar": "missed, with an error in a change of 4.1% among films, against a bar of 3.5% and 19% for predicting no change", "least_change_taken_as_resolved": "7%"}, "dielectric constant κ": {"bar": "missed, with an error in a change of 37% (45% among films), against a bar of 15% and 90% for predicting no change", "least_change_taken_as_resolved": "57%"}, "Tauc gap": {"bar": "missed, with an error in a change of 23%, against a bar of 9% and 39% for predicting no change", "least_change_taken_as_resolved": "26%"}, "mean bond length": {"bar": "missed, with an error in a change of 2.7% among films, against a bar of 2% and 22% for predicting no change", "least_change_taken_as_resolved": "4%"}, "mean coordination number": {"bar": "missed, with an error in a change of 13% (15% among films), against a bar of 10% and 69% for predicting no change", "least_change_taken_as_resolved": "17%"}}}, "atoms_in_the_cell": {"Ge": 8, "Nb": 2, "O": 69, "Si": 4, "Ta": 16}, "density_g_per_cm3": 5.6, "youngs_modulus_gpa": 83.164, "mean_coordination": 5.0, "mean_bond_length_angstrom": 1.869, "formation_energy_ev_per_atom": -2.672, "static_dielectric_constant": 12.129, "refractive_index": 1.903, "tauc_gap_ev": 4.931, "bulk_modulus_gpa": 54.359, "shear_modulus_gpa": 33.399, "electronic_dielectric_constant": 3.498, "hse06_gap_between_levels_at_gamma_ev": 4.86, "failures": [], "structure_from_the_learned_potential": {"cubic_cell_side_angstrom": 11.342, "positions_angstrom": {"Ge": [[10.34, 1.027, 6.047], [8.592, 2.932, 0.038], [2.469, 11.017, 2.862], [0.237, 3.746, 4.7], [3.444, 5.597, 10.418], [4.239, 2.449, 3.65], [10.044, 4.6, 9.273], [4.356, 10.531, 7.45]], "Nb": [[5.187, 7.659, 9.171], [7.593, 1.581, 4.027]], "O": [[4.224, 3.785, 2.519], [6.82, 1.165, 5.969], [1.056, 10.533, 3.726], [5.764, 3.574, 6.765], [8.507, 10.45, 10.159], [7.195, 10.358, 3.89], [3.338, 7.372, 7.682], [3.332, 7.473, 10.163], [7.571, 1.282, 8.715], [7.476, 8.336, 8.891], [4.138, 5.441, 5.941], [5.8, 1.722, 3.451], [1.791, 4.081, 3.964], [5.201, 7.499, 2.22], [0.163, 4.858, 6.004], [8.403, 0.708, 2.511], [7.625, 8.608, 6.096], [2.999, 1.378, 3.003], [11.053, 11.134, 9.085], [0.04, 2.064, 5.12], [0.553, 7.529, 10.472], [1.694, 1.507, 7.97], [4.364, 1.594, 0.447], [10.561, 5.286, 10.803], [0.794, 5.887, 1.692], [6.814, 5.322, 3.082], [11.238, 8.377, 1.686], [1.665, 1.79, 10.381], [8.168, 3.221, 4.225], [5.54, 10.252, 6.203], [4.989, 5.766, 9.574], [4.306, 7.905, 5.219], [9.152, 7.675, 11.105], [3.416, 3.618, 10.469], [0.014, 10.951, 6.342], [1.948, 8.071, 3.315], [5.716, 3.025, 9.265], [4.694, 9.511, 8.796], [3.436, 5.636, 0.854], [9.819, 1.607, 7.581], [2.792, 10.605, 6.758], [1.957, 0.0, 1.196], [7.818, 9.647, 1.35], [3.571, 6.019, 3.28], [3.164, 3.657, 7.618], [4.731, 0.848, 7.95], [0.66, 6.901, 7.493], [9.599, 5.421, 7.831], [1.601, 9.389, 8.697], [8.722, 3.767, 1.529], [6.066, 8.12, 10.858], [0.12, 3.591, 8.864], [1.74, 3.266, 1.392], [8.47, 10.394, 7.49], [10.532, 4.079, 3.37], [9.725, 7.965, 7.384], [11.052, 7.75, 4.894], [3.824, 2.81, 5.274], [1.994, 5.351, 9.43], [9.635, 1.621, 10.757], [6.991, 2.183, 0.175], [9.189, 5.841, 4.903], [9.466, 6.345, 2.036], [8.567, 3.852, 9.869], [9.693, 9.781, 3.291], [5.741, 7.141, 7.373], [8.971, 0.424, 5.116], [5.845, 4.702, 0.548], [3.83, 9.953, 3.065]], "Si": [[4.371, 6.922, 6.529], [4.213, 3.909, 6.414], [8.344, 10.404, 2.672], [8.356, 8.712, 7.582]], "Ta": [[7.343, 10.443, 5.792], [7.805, 8.883, 10.913], [2.499, 1.732, 0.648], [6.194, 1.955, 7.705], [10.786, 6.849, 0.53], [3.779, 8.05, 3.44], [2.184, 4.896, 2.3], [1.175, 11.048, 7.798], [0.064, 8.88, 3.465], [9.339, 0.559, 9.219], [10.396, 6.42, 6.337], [5.403, 3.054, 11.05], [8.879, 4.995, 3.133], [5.251, 5.58, 2.156], [1.931, 3.206, 9.0], [1.666, 7.521, 8.895]]}}, "structure_relaxed_by_dft": {"cubic_cell_side_angstrom": 11.309, "positions_angstrom": {"Ge": [[10.319, 1.028, 6.023], [8.564, 2.912, 0.061], [2.45, 10.993, 2.854], [0.257, 3.743, 4.688], [3.431, 5.568, 10.38], [4.221, 2.447, 3.633], [9.991, 4.581, 9.264], [4.333, 10.494, 7.424]], "Nb": [[5.195, 7.623, 9.125], [7.582, 1.581, 4.014]], "O": [[4.22, 3.777, 2.491], [6.802, 1.154, 5.954], [1.034, 10.519, 3.726], [5.764, 3.587, 6.744], [8.455, 10.422, 10.141], [7.159, 10.335, 3.868], [3.343, 7.343, 7.661], [3.326, 7.438, 10.137], [7.55, 1.292, 8.702], [7.432, 8.31, 8.859], [4.119, 5.427, 5.903], [5.788, 1.726, 3.441], [1.824, 4.084, 3.976], [5.204, 7.5, 2.206], [0.173, 4.842, 6.005], [8.389, 0.704, 2.494], [7.624, 8.58, 6.071], [2.965, 1.389, 2.995], [11.011, 11.083, 9.042], [0.048, 2.054, 5.079], [0.547, 7.494, 10.44], [1.658, 1.513, 7.899], [4.347, 1.58, 0.46], [10.515, 5.242, 10.804], [0.787, 5.884, 1.688], [6.799, 5.303, 3.094], [11.208, 8.374, 1.669], [1.67, 1.76, 10.31], [8.18, 3.213, 4.24], [5.529, 10.208, 6.191], [4.974, 5.734, 9.512], [4.295, 7.905, 5.205], [9.122, 7.643, 11.052], [3.401, 3.603, 10.44], [0.005, 10.893, 6.293], [1.937, 8.057, 3.297], [5.691, 3.017, 9.247], [4.683, 9.475, 8.776], [3.431, 5.624, 0.852], [9.781, 1.614, 7.55], [2.782, 10.568, 6.701], [1.937, 11.299, 1.183], [7.779, 9.595, 1.354], [3.584, 6.014, 3.272], [3.172, 3.645, 7.604], [4.716, 0.841, 7.94], [0.672, 6.887, 7.47], [9.555, 5.415, 7.825], [1.629, 9.378, 8.686], [8.683, 3.742, 1.557], [6.033, 8.053, 10.843], [0.09, 3.568, 8.843], [1.732, 3.27, 1.376], [8.452, 10.376, 7.478], [10.535, 4.098, 3.348], [9.717, 7.96, 7.391], [11.029, 7.716, 4.896], [3.821, 2.792, 5.265], [1.968, 5.321, 9.397], [9.62, 1.615, 10.743], [6.964, 2.154, 0.192], [9.161, 5.822, 4.906], [9.437, 6.341, 2.044], [8.508, 3.837, 9.853], [9.65, 9.734, 3.293], [5.748, 7.111, 7.325], [8.945, 0.417, 5.093], [5.852, 4.709, 0.532], [3.826, 9.951, 3.065]], "Si": [[4.364, 6.904, 6.496], [4.209, 3.901, 6.395], [8.312, 10.368, 2.66], [8.336, 8.694, 7.562]], "Ta": [[7.331, 10.421, 5.768], [7.762, 8.841, 10.882], [2.483, 1.722, 0.634], [6.175, 1.961, 7.683], [10.739, 6.83, 0.546], [3.779, 8.043, 3.421], [2.182, 4.89, 2.294], [1.165, 11.018, 7.755], [0.065, 8.852, 3.461], [9.304, 0.55, 9.196], [10.381, 6.413, 6.342], [5.387, 3.047, 11.034], [8.854, 4.986, 3.157], [5.251, 5.582, 2.139], [1.911, 3.206, 8.969], [1.674, 7.515, 8.889]]}}, "run_times": ["melt and quench on the learned potential PET-MAD-S 1.6 (with VASP's single points, to correct its pressure), 6 runs (96 to 99 atoms): 5,624 to 8,485 s each on 4 vCPUs (AMD EPYC).", "r²SCAN+rVV10 relaxation in VASP, 6 runs (96 to 99 atoms): 515 to 1,199 s each on 16 vCPUs (AMD EPYC, Intel Xeon).", "r²SCAN response to a field in VASP, 4 runs (96 to 99 atoms): 1,804 to 4,428 s each on 16 vCPUs (AMD EPYC).", "r²SCAN response to a field in VASP (again, by damped steps, as the Born charges had missed their sum rule) (99 atoms): 5,505 s on 16 vCPUs (AMD EPYC).", "r²SCAN+rVV10 force constants in VASP, 4 runs (96 to 99 atoms): 980 to 1,728 s each on 16 vCPUs (AMD EPYC).", "r²SCAN+rVV10 elastic constants in VASP, 6 runs (96 to 99 atoms): 1,131 to 2,653 s each on 16 vCPUs (AMD EPYC, Intel Xeon).", "HSE06 levels in VASP, 4 runs (96 to 99 atoms): 192 to 379 s each on 16 vCPUs (AMD EPYC, Intel Xeon).", "r²SCAN optical spectrum in VASP, 4 runs (96 to 99 atoms): 574 to 1,180 s each on 16 vCPUs (AMD EPYC)."]}